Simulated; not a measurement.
{"material": "Ni₃Sn₄ on GaSb(110)", "family": "metallic compounds on III–V and II–VI semiconductors", "design": {"semiconductor": "GaSb", "face": "(110)", "contact": "Ni3Sn4"}, "name": "Ni₃Sn₄ on GaSb(110)", "semiconductor": "GaSb", "semiconductor_face": "(110)", "contact": "Ni3Sn4", "contact_structure": "relaxed from COD 2106093", "contact_space_group": "C2/m", "spin": "none, so any magnetic order is left out", "terminating_element": null, "segregated_element": null, "method": "Periodic cells of alternating semiconductor and contact, each with two interfaces and its own orientation of the contact, which takes the strain. The learned potential PET-MAD chose each cell's endings and arrangement. Our DFT code then relaxed all but the semiconductor's middle in r²SCAN (PAW, 480 eV). A barrier joins r²SCAN's Fermi level to the bulk's HSE06 band edges through the electrostatic potential in that middle, with spin–orbit coupling in the valence edge. It and the interface energy are means of the cell's two interfaces. The interface energy is against the bulk semiconductor and the strained contact, whose strain energy is the learned potential's, at the chemical potentials given, which are in the middle of any range that is left free, and against the pure element for any added atoms. That with no reservoir has each cell at the potentials that favour it least, of those that the two crystals allow. A relaxation has settled once its forces are under 0.12 eV/Å and the next step promises under 0.03 eV, or once they are under 0.35 eV/Å and two steps have gained under 0.03 eV.", "check_against_measurements": {"summary": "This method failed its comparison with measurements on such contacts. Against 47 published barriers of cleanly laid contacts on III–V crystals, nearly all pure metals and two on an antimony-covered face, it was 0.30 eV off (root mean square), and 0.19 eV too low on average. The difference between two contacts on one crystal was 0.22 eV off, which is worse than the 0.17 eV of predicting none, though the difference between two semiconductors under one metal did beat that. These compounds, the ordered alloys and interface energies are unchecked. So these values are this method's, and aren't known to be a real contact's.", "properties": {}}, "notes": ["every interface is clean and at 0 K; the search lets the outer 3 to 4 Å of each crystal mix, which for a reactive metal can take up most or all of the contact, as that may be only 11 Å thick", "the search is short and can miss the lowest arrangement, and the barriers have no image lowering or band bending", "the k-mesh is shifted to leave out the zone's centre, so states at a band's very edge aren't sampled; a negative barrier means that the Fermi level lies in the band, and its size is rough", "VASP supplied the band edges' small steps from the k-mesh to the true extrema, and the spin–orbit shift"], "electron_barrier_eV": 0.37, "hole_barrier_eV": 0.17, "hse06_band_gap_eV": 0.54, "interface_energy_J_per_m2": 0.73, "interface_energy_with_no_reservoir_J_per_m2": 0.81, "values_are": "means over the cells", "cells_without_a_result": 0, "barrier_standard_error_eV": 0.07, "barrier_standard_error_is": "from the 0.14 eV by which such a contact's cells usually scatter", "chemical_potentials_against_the_elements_eV": {"Ga": -0.23, "Sb": -0.23, "Ni": -0.29, "Sn": -0.21}, "cells": [{"contact_face": "(11-1)", "contact_strains_percent": [4.7, -2.4], "area_angstrom2": 79.8, "formula": "Ga42Ni21Sb42Sn32", "electron_barrier_eV": 0.36, "hole_barrier_eV": 0.18, "interface_energy_J_per_m2": 0.71, "k_mesh": [4, 4, 1], "largest_force_eV_per_angstrom": 0.042, "relaxation_settled": true, "thickest_mixed_layer_angstrom": 0.0, "contact_atoms": 53, "contact_atoms_over_3.6_angstrom_from_the_semiconductors": 38, "structure_from_the_learned_potential": {"lattice_angstrom": [[4.336, 6.132, 0.0], [-8.672, 6.132, 0.0], [-0.008, -4.358, 43.205]], "species": ["Ni", "Ni", "Ni", "Ni", "Ni", "Ni", "Sn", "Sn", "Sn", "Sn", "Sn", "Sn", "Sn", "Sn", "Ni", "Ni", "Sb", "Sb", "Ga", "Ga", "Ga", "Sb", "Ga", "Sb", "Ga", "Sb", "Sb", "Ga", "Sb", "Ga", "Sb", "Ga", "Sb", "Ga", "Ga", "Ga", "Sb", "Sb", "Sb", "Ga", "Sb", "Sb", "Sb", "Ga", "Ga", "Ga", "Sb", "Sb", "Sb", "Ga", "Ga", "Ga", "Sb", "Sb", "Sb", "Ga", "Ga", "Ga", "Sb", "Sb", "Sb", "Ga", "Ga", "Ga", "Sb", "Sb", "Sb", "Ga", "Ga", "Ga", "Sb", "Sb", "Sb", "Ga", "Ga", "Ga", "Sb", "Ga", "Sb", "Ga", "Sb", "Ga", "Ga", "Sb", "Ga", "Sb", "Ga", "Sb", "Sb", "Sb", "Ga", "Ga", "Ga", "Sb", "Ga", "Ga", "Sb", "Sb", "Sb", "Ga", "Ni", "Sn", "Sn", "Sn", "Sn", "Sn", "Sn", "Sn", "Sn", "Ni", "Ni", "Ni", "Ni", "Ni", "Ni", "Sn", "Sn", "Sn", "Sn", "Sn", "Sn", "Sn", "Sn", "Ni", "Ni", "Ni", "Ni", "Ni", "Ni", "Sn", "Sn", "Sn", "Sn", "Sn", "Sn", "Sn", "Sn"], "cartesian_positions_angstrom": [[-2.597, 2.46, -18.912], [-4.788, 8.689, -18.791], [-3.867, 11.386, -18.373], [-1.677, 5.367, -18.376], [-7.192, 7.896, -18.135], [-0.614, 7.968, -18.105], [-3.935, 4.364, -17.71], [2.483, 4.422, -17.574], [-0.602, 3.324, -17.548], [-2.749, 9.441, -17.241], [1.553, 7.577, -16.424], [-5.236, 7.694, -16.288], [0.186, 0.445, -16.188], [-1.439, 6.503, -16.051], [1.203, 2.886, -15.904], [-0.642, 9.041, -15.824], [-4.317, 5.061, -14.488], [-0.096, 4.484, -14.326], [-2.441, 3.104, -14.228], [-2.082, 9.258, -14.046], [-6.208, 9.249, -14.014], [-4.158, 10.889, -13.909], [0.029, 5.994, -12.035], [2.091, 7.679, -12.035], [-4.362, 6.121, -11.972], [-2.133, 7.599, -11.965], [-6.447, 7.758, -11.848], [0.018, 0.168, -11.817], [-4.34, 4.58, -9.799], [-2.194, 3.018, -9.807], [-0.022, 4.565, -9.787], [-2.167, 9.169, -9.788], [-4.301, 10.781, -9.731], [2.202, 3.129, -9.689], [-0.009, 6.113, -7.609], [-4.331, 6.112, -7.606], [2.158, 7.662, -7.602], [-2.17, 7.662, -7.599], [-6.488, 7.671, -7.574], [-8.664, 6.151, -7.56], [-4.336, 4.599, -5.42], [-4.336, 10.731, -5.42], [0.0, 4.599, -5.42], [-2.168, 9.198, -5.42], [-6.504, 9.198, -5.42], [-2.168, 3.066, -5.42], [-2.168, 7.665, -3.252], [-6.504, 7.665, -3.252], [-2.168, 1.533, -3.252], [-4.336, 6.132, -3.252], [-4.336, 12.264, -3.252], [0.0, 6.132, -3.252], [-4.336, 4.599, -1.084], [-4.336, 10.731, -1.084], [0.0, 4.599, -1.084], [-2.168, 9.198, -1.084], [-6.504, 9.198, -1.084], [-2.168, 3.066, -1.084], [-2.168, 7.665, 1.084], [-6.504, 7.665, 1.084], [-2.168, 1.533, 1.084], [-4.336, 6.132, 1.084], [4.336, 6.132, 1.084], [0.0, 6.132, 1.084], [-4.336, 4.599, 3.252], [-4.336, 10.731, 3.252], [0.0, 4.599, 3.252], [-2.168, 9.198, 3.252], [-6.504, 9.198, 3.252], [-2.168, 3.066, 3.252], [-2.168, 7.665, 5.42], [-6.504, 7.665, 5.42], [-2.168, 1.533, 5.42], [-4.336, 6.132, 5.42], [4.336, 6.132, 5.42], [0.0, 6.132, 5.42], [-4.344, 4.586, 7.574], [-2.186, 9.197, 7.576], [0.009, 4.6, 7.586], [-2.16, 3.062, 7.59], [-4.344, 10.743, 7.615], [-6.502, 9.18, 7.608], [0.008, 6.158, 9.733], [-2.192, 7.649, 9.724], [-4.35, 6.106, 9.739], [-2.154, 1.552, 9.774], [-4.344, 12.248, 9.818], [-6.507, 7.657, 9.8], [-4.372, 4.523, 11.873], [0.032, 4.631, 11.899], [-2.218, 9.148, 11.904], [-2.13, 3.09, 11.948], [-6.505, 9.211, 11.976], [-4.342, 10.744, 12.033], [-4.44, 6.142, 13.926], [0.075, 6.218, 14.009], [-2.215, 7.593, 14.062], [-2.115, 1.698, 14.204], [-6.544, 7.726, 14.222], [-4.36, 12.247, 14.297], [-2.118, 8.844, 16.111], [-5.093, 4.909, 16.218], [0.816, 5.029, 16.299], [-4.17, 10.288, 16.365], [-2.068, 3.838, 16.35], [-6.548, 8.309, 17.193], [-0.076, 8.23, 17.43], [-3.159, 7.146, 17.648], [-1.034, 0.958, 17.639], [-0.008, 3.404, 18.031], [-2.084, 9.911, 18.233], [-5.441, 6.327, 18.375], [1.008, 6.282, 18.492], [-4.519, 9.11, 18.755], [-2.37, 2.86, 18.888], [-1.33, 5.434, 19.277], [-3.487, 11.674, 19.33], [2.057, 4.304, 19.597], [-4.4, 4.368, 19.674], [-0.327, 2.474, 20.483], [-2.483, 8.66, 20.492], [-5.555, 7.476, 20.7], [0.914, 7.478, 20.798], [-4.552, 10.088, 21.198], [-2.376, 3.974, 21.243], [-7.909, 6.66, 21.619], [-1.411, 6.674, 21.615], [-0.431, 9.365, 22.056], [1.73, 3.201, 21.956], [-3.746, 5.878, 22.501], [2.762, 5.884, 22.472], [-0.321, 4.684, 22.7], [-2.495, 10.828, 22.749], [-2.722, 2.946, 23.661], [-4.881, 8.954, 23.539], [0.68, 1.686, 23.925], [-1.493, 7.815, 23.972]]}, "structure_relaxed_in_r2scan": {"lattice_angstrom": [[4.336, 6.132, 0.0], [-8.672, 6.132, 0.0], [0.015, -4.34, 43.204]], "species": ["Ni", "Ni", "Ni", "Ni", "Ni", "Ni", "Sn", "Sn", "Sn", "Sn", "Sn", "Sn", "Sn", "Sn", "Ni", "Ni", "Sb", "Sb", "Ga", "Ga", "Ga", "Sb", "Ga", "Sb", "Ga", "Sb", "Sb", "Ga", "Sb", "Ga", "Sb", "Ga", "Sb", "Ga", "Ga", "Ga", "Sb", "Sb", "Sb", "Ga", "Sb", "Sb", "Sb", "Ga", "Ga", "Ga", "Sb", "Sb", "Sb", "Ga", "Ga", "Ga", "Sb", "Sb", "Sb", "Ga", "Ga", "Ga", "Sb", "Sb", "Sb", "Ga", "Ga", "Ga", "Sb", "Sb", "Sb", "Ga", "Ga", "Ga", "Sb", "Sb", "Sb", "Ga", "Ga", "Ga", "Sb", "Ga", "Sb", "Ga", "Sb", "Ga", "Ga", "Sb", "Ga", "Sb", "Ga", "Sb", "Sb", "Sb", "Ga", "Ga", "Ga", "Sb", "Ga", "Ga", "Sb", "Sb", "Sb", "Ga", "Ni", "Sn", "Sn", "Sn", "Sn", "Sn", "Sn", "Sn", "Sn", "Ni", "Ni", "Ni", "Ni", "Ni", "Ni", "Sn", "Sn", "Sn", "Sn", "Sn", "Sn", "Sn", "Sn", "Ni", "Ni", "Ni", "Ni", "Ni", "Ni", "Sn", "Sn", "Sn", "Sn", "Sn", "Sn", "Sn", "Sn"], "cartesian_positions_angstrom": [[-2.603, 2.476, -18.925], [-4.81, 8.721, -18.839], [-3.874, 11.369, -18.39], [-1.68, 5.375, -18.392], [-7.234, 7.85, -18.111], [-0.62, 7.94, -18.104], [-3.939, 4.361, -17.698], [2.478, 4.415, -17.582], [-0.628, 3.332, -17.527], [-2.759, 9.423, -17.266], [1.537, 7.584, -16.39], [-5.223, 7.733, -16.322], [0.147, 0.435, -16.163], [-1.431, 6.5, -16.042], [1.213, 2.892, -15.905], [-0.686, 9.042, -15.824], [-4.31, 5.024, -14.492], [-0.056, 4.521, -14.338], [-2.384, 3.138, -14.238], [-2.065, 9.231, -13.995], [-6.18, 9.243, -14.019], [-4.13, 10.891, -13.884], [0.053, 6.005, -12.024], [2.104, 7.711, -12.027], [-4.398, 6.086, -11.968], [-2.154, 7.562, -11.939], [-6.443, 7.768, -11.841], [0.018, 0.188, -11.805], [-4.342, 4.57, -9.785], [-2.184, 3.03, -9.797], [-0.01, 4.578, -9.78], [-2.173, 9.165, -9.782], [-4.3, 10.793, -9.729], [2.206, 3.138, -9.685], [-0.008, 6.121, -7.606], [-4.338, 6.117, -7.605], [2.163, 7.663, -7.601], [-2.174, 7.663, -7.593], [-6.486, 7.677, -7.573], [-8.659, 6.153, -7.558], [-4.336, 4.599, -5.42], [-4.336, 10.731, -5.42], [0.0, 4.599, -5.42], [-2.168, 9.198, -5.42], [-6.504, 9.198, -5.42], [-2.168, 3.066, -5.42], [-2.168, 7.665, -3.252], [-6.504, 7.665, -3.252], [-2.168, 1.533, -3.252], [-4.336, 6.132, -3.252], [-4.336, 12.264, -3.252], [0.0, 6.132, -3.252], [-4.336, 4.599, -1.084], [-4.336, 10.731, -1.084], [0.0, 4.599, -1.084], [-2.168, 9.198, -1.084], [-6.504, 9.198, -1.084], [-2.168, 3.066, -1.084], [-2.168, 7.665, 1.084], [-6.504, 7.665, 1.084], [-2.168, 1.533, 1.084], [-4.336, 6.132, 1.084], [4.336, 6.132, 1.084], [0.0, 6.132, 1.084], [-4.336, 4.599, 3.252], [-4.336, 10.731, 3.252], [0.0, 4.599, 3.252], [-2.168, 9.198, 3.252], [-6.504, 9.198, 3.252], [-2.168, 3.066, 3.252], [-2.168, 7.665, 5.42], [-6.504, 7.665, 5.42], [-2.168, 1.533, 5.42], [-4.336, 6.132, 5.42], [4.336, 6.132, 5.42], [0.0, 6.132, 5.42], [-4.342, 4.581, 7.569], [-2.184, 9.192, 7.584], [0.014, 4.604, 7.582], [-2.156, 3.065, 7.593], [-4.339, 10.74, 7.607], [-6.499, 9.182, 7.612], [0.016, 6.164, 9.725], [-2.189, 7.642, 9.733], [-4.346, 6.093, 9.735], [-2.144, 1.555, 9.778], [-4.336, 12.252, 9.802], [-6.496, 7.652, 9.802], [-4.369, 4.51, 11.866], [0.05, 4.65, 11.887], [-2.214, 9.13, 11.92], [-2.104, 3.1, 11.948], [-6.499, 9.217, 11.964], [-4.328, 10.742, 12.001], [-4.426, 6.132, 13.914], [0.083, 6.232, 14.002], [-2.212, 7.578, 14.08], [-2.087, 1.689, 14.207], [-6.527, 7.731, 14.214], [-4.335, 12.222, 14.265], [-2.152, 8.852, 16.126], [-5.113, 4.92, 16.209], [0.805, 5.028, 16.276], [-4.196, 10.299, 16.332], [-2.06, 3.842, 16.333], [-6.58, 8.309, 17.18], [-0.075, 8.241, 17.421], [-3.174, 7.11, 17.631], [-1.093, 0.971, 17.702], [-0.019, 3.427, 18.046], [-2.067, 9.952, 18.216], [-5.459, 6.328, 18.372], [0.961, 6.263, 18.504], [-4.517, 9.086, 18.696], [-2.383, 2.869, 18.897], [-1.37, 5.459, 19.264], [-3.503, 11.694, 19.315], [2.063, 4.293, 19.592], [-4.402, 4.366, 19.684], [-0.331, 2.502, 20.488], [-2.478, 8.674, 20.463], [-5.549, 7.479, 20.682], [0.927, 7.458, 20.792], [-4.552, 10.115, 21.168], [-2.377, 4.032, 21.247], [-7.908, 6.68, 21.616], [-1.409, 6.678, 21.595], [-0.431, 9.302, 22.052], [1.734, 3.159, 21.957], [-3.745, 5.911, 22.481], [2.777, 5.903, 22.472], [-0.313, 4.695, 22.719], [-2.496, 10.816, 22.73], [-2.725, 2.951, 23.647], [-4.875, 8.97, 23.529], [0.727, 1.688, 23.957], [-1.46, 7.816, 24.004]]}}, {"contact_face": "(201)", "contact_strains_percent": [0.8, -3.4], "area_angstrom2": 106.4, "formula": "Ga53Ni33Sb52Sn47", "electron_barrier_eV": 0.35, "hole_barrier_eV": 0.19, "interface_energy_J_per_m2": 0.76, "k_mesh": [4, 4, 1], "largest_force_eV_per_angstrom": 0.05, "relaxation_settled": true, "thickest_mixed_layer_angstrom": 0.4, "contact_atoms": 80, "contact_atoms_over_3.6_angstrom_from_the_semiconductors": 56, "structure_from_the_learned_potential": {"lattice_angstrom": [[8.672, 6.132, 0.0], [-8.672, 6.132, 0.0], [4.483, 2.284, 42.396]], "species": ["Ni", "Ni", "Ni", "Sn", "Sn", "Sn", "Ni", "Ni", "Ni", "Sn", "Sn", "Sn", "Sn", "Sn", "Sn", "Ni", "Ni", "Ga", "Sn", "Sn", "Sb", "Sb", "Ga", "Ga", "Ga", "Sb", "Ga", "Sb", "Sb", "Ga", "Sb", "Ga", "Ga", "Sb", "Sb", "Ga", "Ga", "Sb", "Sb", "Ga", "Sb", "Ga", "Ga", "Sb", "Sb", "Sb", "Sb", "Sb", "Ga", "Ga", "Ga", "Ga", "Sb", "Sb", "Sb", "Sb", "Ga", "Ga", "Ga", "Ga", "Sb", "Sb", "Sb", "Sb", "Ga", "Ga", "Ga", "Ga", "Sb", "Sb", "Sb", "Sb", "Ga", "Ga", "Ga", "Ga", "Sb", "Sb", "Sb", "Sb", "Ga", "Ga", "Ga", "Ga", "Sb", "Sb", "Sb", "Sb", "Ga", "Ga", "Ga", "Ga", "Sb", "Ga", "Sb", "Ga", "Ga", "Ga", "Sb", "Sb", "Ga", "Sb", "Ga", "Sb", "Ga", "Sb", "Sb", "Ga", "Ga", "Sb", "Ga", "Sb", "Sb", "Ga", "Ga", "Sb", "Ga", "Sb", "Ga", "Sb", "Sb", "Ga", "Sb", "Ga", "Sn", "Sn", "Sn", "Ni", "Ni", "Ni", "Ni", "Sn", "Sn", "Sn", "Sn", "Sn", "Sn", "Ni", "Ni", "Ni", "Sn", "Sn", "Sn", "Ni", "Ni", "Ni", "Sn", "Sn", "Sn", "Ni", "Ni", "Ni", "Sn", "Sn", "Sn", "Sn", "Sn", "Sn", "Ni", "Ni", "Ni", "Sn", "Sn", "Sn", "Ni", "Ni", "Ni", "Sn", "Sn", "Sn", "Ni", "Ni", "Ni", "Sn", "Sn", "Sn", "Sn", "Sn", "Sn", "Ni", "Ni", "Ni", "Sn", "Sn", "Sn"], "cartesian_positions_angstrom": [[2.755, 8.69, -16.75], [2.772, 4.574, -16.639], [-5.907, 6.731, -16.516], [5.227, 4.668, -16.303], [-3.516, 2.554, -16.185], [-3.502, 6.732, -15.894], [6.838, 6.693, -15.93], [-1.764, 8.724, -15.84], [-1.916, 4.619, -15.813], [2.292, 6.617, -15.175], [-6.423, 4.604, -15.132], [2.373, 2.583, -14.844], [-0.615, 6.579, -14.763], [-0.655, 2.604, -14.736], [-0.673, 10.896, -14.577], [3.448, 8.684, -14.25], [3.784, 4.708, -14.217], [5.183, 6.715, -14.116], [-3.463, 4.348, -13.717], [-3.108, 9.134, -13.742], [-6.437, 7.465, -12.102], [-2.037, 1.72, -12.11], [3.814, 5.674, -12.085], [-0.06, 12.17, -12.067], [0.125, 6.488, -12.078], [2.381, 7.949, -12.054], [-4.226, 6.032, -11.759], [-2.192, 7.69, -11.533], [0.052, 4.649, -9.994], [2.165, 2.969, -9.921], [0.003, 10.77, -9.785], [-2.131, 3.084, -9.789], [2.169, 9.222, -9.743], [4.285, 4.589, -9.718], [-4.319, 4.556, -9.616], [-2.18, 9.326, -9.519], [0.027, 6.055, -7.669], [2.15, 1.568, -7.628], [-2.14, 1.537, -7.617], [0.022, 12.266, -7.59], [2.14, 7.664, -7.598], [4.319, 6.171, -7.584], [-4.352, 6.177, -7.538], [-2.137, 7.626, -7.521], [-4.336, 4.599, -5.42], [0.0, 10.731, -5.42], [0.0, 4.599, -5.42], [4.336, 4.599, -5.42], [-2.168, 9.198, -5.42], [2.168, 3.066, -5.42], [2.168, 9.198, -5.42], [-2.168, 3.066, -5.42], [-2.168, 7.665, -3.252], [2.168, 1.533, -3.252], [2.168, 7.665, -3.252], [-2.168, 1.533, -3.252], [0.0, 0.0, -3.252], [4.336, 6.132, -3.252], [-4.336, 6.132, -3.252], [0.0, 6.132, -3.252], [0.0, 10.731, -1.084], [4.336, 4.599, -1.084], [-4.336, 4.599, -1.084], [0.0, 4.599, -1.084], [2.168, 3.066, -1.084], [-2.168, 3.066, -1.084], [-2.168, 9.198, -1.084], [2.168, 9.198, -1.084], [2.168, 1.533, 1.084], [-2.168, 1.533, 1.084], [-2.168, 7.665, 1.084], [2.168, 7.665, 1.084], [4.336, 6.132, 1.084], [0.0, 6.132, 1.084], [-8.672, 6.132, 1.084], [-4.336, 6.132, 1.084], [4.336, 4.599, 3.252], [0.0, 4.599, 3.252], [0.0, 10.731, 3.252], [-4.336, 4.599, 3.252], [-2.168, 3.066, 3.252], [2.168, 9.198, 3.252], [2.168, 3.066, 3.252], [-2.168, 9.198, 3.252], [-2.168, 1.533, 5.42], [2.168, 7.665, 5.42], [2.168, 1.533, 5.42], [-2.168, 7.665, 5.42], [0.0, 6.132, 5.42], [-4.336, 6.132, 5.42], [4.336, 6.132, 5.42], [0.0, 0.0, 5.42], [-4.339, 4.584, 7.567], [2.164, 3.071, 7.573], [0.0, 4.597, 7.588], [-2.168, 3.059, 7.594], [2.16, 9.192, 7.598], [-2.172, 9.2, 7.596], [4.332, 4.608, 7.602], [-0.01, 10.736, 7.618], [-4.339, 6.131, 9.71], [-6.521, 7.635, 9.708], [0.006, 6.152, 9.741], [-2.167, 7.647, 9.755], [4.346, 6.133, 9.794], [2.168, 7.681, 9.792], [6.496, 7.683, 9.791], [8.634, 6.119, 9.819], [2.111, 3.04, 11.845], [-4.339, 4.64, 11.884], [2.132, 9.322, 11.895], [4.344, 4.492, 11.906], [0.022, 4.622, 11.903], [-2.166, 3.13, 11.927], [-2.152, 9.093, 11.986], [-0.086, 10.792, 12.079], [-4.485, 6.309, 13.916], [1.923, 1.503, 13.969], [5.182, 5.59, 14.138], [1.804, 7.972, 14.15], [-2.054, 7.465, 14.185], [0.14, 5.907, 14.221], [-2.278, 1.892, 14.229], [8.056, 5.811, 14.562], [3.528, 2.937, 15.917], [-5.01, 4.634, 15.935], [3.637, 6.945, 16.042], [-3.483, 6.912, 16.199], [5.216, 4.868, 16.349], [-3.323, 2.748, 16.382], [-0.729, 11.077, 16.795], [0.863, 9.001, 16.776], [0.821, 4.91, 16.816], [0.871, 0.809, 16.989], [-2.132, 8.904, 17.082], [-2.098, 4.86, 17.214], [6.53, 6.94, 17.414], [-6.636, 4.841, 17.996], [1.98, 2.869, 18.032], [2.003, 6.94, 18.059], [-5.012, 6.896, 18.23], [3.691, 8.961, 18.387], [3.65, 4.866, 18.403], [-2.571, 6.951, 18.745], [6.109, 4.824, 18.807], [-2.557, 2.826, 18.908], [-0.156, 2.841, 19.393], [-0.183, 6.941, 19.317], [-0.13, 10.976, 19.407], [1.518, 8.959, 19.7], [-7.144, 6.907, 19.689], [1.469, 4.89, 19.678], [-2.996, 8.944, 20.369], [5.666, 6.886, 20.451], [-2.985, 4.905, 20.368], [2.786, 2.828, 20.75], [2.771, 6.914, 20.772], [-5.868, 4.873, 20.761], [-1.722, 2.823, 21.504], [-1.723, 6.927, 21.475], [-1.714, 10.982, 21.489], [-0.063, 8.936, 21.76], [-0.062, 0.766, 21.753], [-0.073, 4.906, 21.754], [2.346, 8.959, 22.313], [-6.325, 6.899, 22.3], [2.331, 4.889, 22.31], [-3.926, 2.823, 22.876], [-3.914, 6.928, 22.829], [4.745, 4.855, 22.838], [-2.271, 8.958, 23.094], [6.408, 6.887, 23.114], [-2.276, 4.885, 23.075], [1.915, 2.831, 23.811], [1.882, 6.946, 23.887], [-6.764, 4.842, 23.875], [-0.992, 2.803, 24.143], [-1.0, 6.96, 24.221], [-0.993, 10.964, 24.208], [3.175, 8.947, 24.985], [-5.434, 6.925, 24.907], [3.179, 4.889, 24.916], [-3.8, 8.976, 25.249], [4.827, 6.894, 25.247], [-3.822, 4.9, 25.232]]}, "structure_relaxed_in_r2scan": {"lattice_angstrom": [[8.672, 6.132, 0.0], [-8.672, 6.132, 0.0], [4.467, 2.284, 42.409]], "species": ["Ni", "Ni", "Ni", "Sn", "Sn", "Sn", "Ni", "Ni", "Ni", "Sn", "Sn", "Sn", "Sn", "Sn", "Sn", "Ni", "Ni", "Ga", "Sn", "Sn", "Sb", "Sb", "Ga", "Ga", "Ga", "Sb", "Ga", "Sb", "Sb", "Ga", "Sb", "Ga", "Ga", "Sb", "Sb", "Ga", "Ga", "Sb", "Sb", "Ga", "Sb", "Ga", "Ga", "Sb", "Sb", "Sb", "Sb", "Sb", "Ga", "Ga", "Ga", "Ga", "Sb", "Sb", "Sb", "Sb", "Ga", "Ga", "Ga", "Ga", "Sb", "Sb", "Sb", "Sb", "Ga", "Ga", "Ga", "Ga", "Sb", "Sb", "Sb", "Sb", "Ga", "Ga", "Ga", "Ga", "Sb", "Sb", "Sb", "Sb", "Ga", "Ga", "Ga", "Ga", "Sb", "Sb", "Sb", "Sb", "Ga", "Ga", "Ga", "Ga", "Sb", "Ga", "Sb", "Ga", "Ga", "Ga", "Sb", "Sb", "Ga", "Sb", "Ga", "Sb", "Ga", "Sb", "Sb", "Ga", "Ga", "Sb", "Ga", "Sb", "Sb", "Ga", "Ga", "Sb", "Ga", "Sb", "Ga", "Sb", "Sb", "Ga", "Sb", "Ga", "Sn", "Sn", "Sn", "Ni", "Ni", "Ni", "Ni", "Sn", "Sn", "Sn", "Sn", "Sn", "Sn", "Ni", "Ni", "Ni", "Sn", "Sn", "Sn", "Ni", "Ni", "Ni", "Sn", "Sn", "Sn", "Ni", "Ni", "Ni", "Sn", "Sn", "Sn", "Sn", "Sn", "Sn", "Ni", "Ni", "Ni", "Sn", "Sn", "Sn", "Ni", "Ni", "Ni", "Sn", "Sn", "Sn", "Ni", "Ni", "Ni", "Sn", "Sn", "Sn", "Sn", "Sn", "Sn", "Ni", "Ni", "Ni", "Sn", "Sn", "Sn"], "cartesian_positions_angstrom": [[2.764, 8.69, -16.784], [2.782, 4.567, -16.618], [-5.907, 6.738, -16.529], [5.257, 4.662, -16.285], [-3.517, 2.581, -16.198], [-3.494, 6.744, -15.885], [6.855, 6.696, -15.91], [-1.722, 8.724, -15.806], [-1.904, 4.632, -15.805], [2.313, 6.65, -15.208], [-6.42, 4.594, -15.166], [2.396, 2.548, -14.829], [-0.58, 6.576, -14.764], [-0.649, 2.61, -14.719], [-0.644, 10.889, -14.543], [3.452, 8.695, -14.255], [3.774, 4.729, -14.223], [5.181, 6.758, -14.156], [-3.46, 4.342, -13.709], [-3.101, 9.128, -13.727], [-6.453, 7.43, -12.108], [-2.077, 1.7, -12.08], [3.882, 5.725, -12.082], [-0.104, 12.152, -12.044], [0.088, 6.507, -12.038], [2.379, 7.931, -12.06], [-4.223, 6.018, -11.755], [-2.216, 7.695, -11.487], [0.033, 4.633, -9.986], [2.158, 2.962, -9.922], [0.02, 10.771, -9.746], [-2.148, 3.079, -9.768], [2.154, 9.195, -9.74], [4.289, 4.587, -9.723], [-4.34, 4.546, -9.606], [-2.167, 9.347, -9.493], [0.021, 6.054, -7.669], [2.153, 1.569, -7.625], [-2.151, 1.529, -7.601], [0.021, 12.279, -7.575], [2.132, 7.658, -7.587], [4.307, 6.165, -7.583], [-4.354, 6.178, -7.539], [-2.138, 7.624, -7.518], [-4.336, 4.599, -5.42], [0.0, 10.731, -5.42], [0.0, 4.599, -5.42], [4.336, 4.599, -5.42], [-2.168, 9.198, -5.42], [2.168, 3.066, -5.42], [2.168, 9.198, -5.42], [-2.168, 3.066, -5.42], [-2.168, 7.665, -3.252], [2.168, 1.533, -3.252], [2.168, 7.665, -3.252], [-2.168, 1.533, -3.252], [0.0, 0.0, -3.252], [4.336, 6.132, -3.252], [-4.336, 6.132, -3.252], [0.0, 6.132, -3.252], [0.0, 10.731, -1.084], [4.336, 4.599, -1.084], [-4.336, 4.599, -1.084], [0.0, 4.599, -1.084], [2.168, 3.066, -1.084], [-2.168, 3.066, -1.084], [-2.168, 9.198, -1.084], [2.168, 9.198, -1.084], [2.168, 1.533, 1.084], [-2.168, 1.533, 1.084], [-2.168, 7.665, 1.084], [2.168, 7.665, 1.084], [4.336, 6.132, 1.084], [0.0, 6.132, 1.084], [-8.672, 6.132, 1.084], [-4.336, 6.132, 1.084], [4.336, 4.599, 3.252], [0.0, 4.599, 3.252], [0.0, 10.731, 3.252], [-4.336, 4.599, 3.252], [-2.168, 3.066, 3.252], [2.168, 9.198, 3.252], [2.168, 3.066, 3.252], [-2.168, 9.198, 3.252], [-2.168, 1.533, 5.42], [2.168, 7.665, 5.42], [2.168, 1.533, 5.42], [-2.168, 7.665, 5.42], [0.0, 6.132, 5.42], [-4.336, 6.132, 5.42], [4.336, 6.132, 5.42], [0.0, 0.0, 5.42], [-4.335, 4.584, 7.566], [2.16, 3.07, 7.572], [-0.002, 4.596, 7.583], [-2.168, 3.056, 7.594], [2.167, 9.194, 7.592], [-2.172, 9.208, 7.592], [4.328, 4.606, 7.6], [-0.003, 10.733, 7.612], [-4.334, 6.14, 9.702], [-6.519, 7.633, 9.702], [0.01, 6.163, 9.726], [-2.164, 7.652, 9.747], [4.351, 6.122, 9.79], [2.18, 7.675, 9.776], [6.502, 7.671, 9.779], [8.643, 6.112, 9.811], [2.11, 3.046, 11.829], [-4.316, 4.641, 11.867], [2.157, 9.317, 11.869], [4.346, 4.492, 11.918], [0.026, 4.622, 11.866], [-2.153, 3.122, 11.908], [-2.142, 9.076, 11.991], [-0.07, 10.772, 12.056], [-4.48, 6.291, 13.922], [1.933, 1.507, 13.963], [5.168, 5.619, 14.145], [1.851, 7.965, 14.132], [-2.019, 7.424, 14.191], [0.201, 5.885, 14.194], [-2.232, 1.893, 14.228], [8.08, 5.794, 14.532], [3.515, 2.927, 15.93], [-4.997, 4.626, 15.948], [3.65, 6.975, 16.071], [-3.464, 6.888, 16.2], [5.217, 4.875, 16.356], [-3.295, 2.754, 16.396], [-0.743, 11.07, 16.758], [0.864, 8.994, 16.749], [0.799, 4.914, 16.786], [0.873, 0.812, 16.987], [-2.126, 8.887, 17.045], [-2.086, 4.846, 17.27], [6.543, 6.952, 17.426], [-6.65, 4.841, 17.969], [1.953, 2.886, 18.017], [1.972, 6.946, 18.035], [-5.021, 6.903, 18.23], [3.686, 8.968, 18.401], [3.628, 4.884, 18.392], [-2.579, 6.957, 18.751], [6.111, 4.812, 18.776], [-2.565, 2.831, 18.935], [-0.154, 2.849, 19.407], [-0.179, 6.949, 19.32], [-0.125, 10.979, 19.391], [1.532, 8.963, 19.73], [-7.131, 6.922, 19.713], [1.495, 4.895, 19.728], [-3.014, 8.945, 20.37], [5.643, 6.885, 20.458], [-3.015, 4.907, 20.378], [2.798, 2.835, 20.753], [2.779, 6.921, 20.793], [-5.861, 4.887, 20.771], [-1.746, 2.823, 21.498], [-1.741, 6.927, 21.454], [-1.746, 10.988, 21.457], [-0.079, 8.943, 21.763], [-0.083, 0.769, 21.755], [-0.083, 4.9, 21.774], [2.346, 8.969, 22.317], [-6.332, 6.914, 22.291], [2.32, 4.896, 22.338], [-3.924, 2.819, 22.882], [-3.916, 6.946, 22.817], [4.743, 4.853, 22.843], [-2.27, 8.97, 23.101], [6.411, 6.872, 23.156], [-2.275, 4.9, 23.092], [1.892, 2.84, 23.813], [1.856, 6.955, 23.89], [-6.786, 4.846, 23.872], [-0.988, 2.799, 24.138], [-0.998, 6.974, 24.228], [-0.982, 10.958, 24.217], [3.137, 8.963, 24.973], [-5.48, 6.921, 24.857], [3.152, 4.887, 24.912], [-3.824, 8.975, 25.252], [4.803, 6.899, 25.254], [-3.836, 4.91, 25.233]]}}, {"contact_face": "(11-1)", "contact_strains_percent": [4.7, -2.4], "area_angstrom2": 79.8, "formula": "Ga42Ni19Sb42Sn32", "electron_barrier_eV": 0.37, "hole_barrier_eV": 0.17, "interface_energy_J_per_m2": 0.8, "k_mesh": [4, 4, 1], "largest_force_eV_per_angstrom": 0.063, "relaxation_settled": true, "thickest_mixed_layer_angstrom": 0.0, "contact_atoms": 51, "contact_atoms_over_3.6_angstrom_from_the_semiconductors": 38, "structure_from_the_learned_potential": {"lattice_angstrom": [[-4.336, 6.132, 0.0], [-8.672, -6.132, 0.0], [3.879, 2.787, 43.206]], "species": ["Ni", "Ni", "Ni", "Ni", "Ni", "Ni", "Sn", "Sn", "Sn", "Sn", "Sn", "Sn", "Sn", "Sn", "Ga", "Sb", "Sb", "Ga", "Sb", "Ga", "Ga", "Sb", "Ga", "Sb", "Sb", "Ga", "Sb", "Ga", "Sb", "Sb", "Ga", "Ga", "Sb", "Ga", "Ga", "Sb", "Ga", "Sb", "Sb", "Sb", "Sb", "Ga", "Ga", "Ga", "Sb", "Sb", "Sb", "Ga", "Ga", "Ga", "Sb", "Sb", "Sb", "Ga", "Ga", "Ga", "Sb", "Sb", "Sb", "Ga", "Ga", "Ga", "Sb", "Sb", "Sb", "Ga", "Ga", "Ga", "Sb", "Sb", "Sb", "Ga", "Ga", "Ga", "Ga", "Ga", "Sb", "Sb", "Ga", "Sb", "Sb", "Ga", "Sb", "Ga", "Ga", "Sb", "Ga", "Ga", "Sb", "Sb", "Sb", "Ga", "Sb", "Sb", "Ga", "Ga", "Ga", "Sb", "Ni", "Sn", "Sn", "Sn", "Sn", "Sn", "Sn", "Sn", "Sn", "Ni", "Ni", "Ni", "Ni", "Ni", "Ni", "Sn", "Sn", "Sn", "Sn", "Sn", "Sn", "Sn", "Sn", "Ni", "Ni", "Ni", "Ni", "Ni", "Ni", "Sn", "Sn", "Sn", "Sn", "Sn", "Sn", "Sn", "Sn"], "cartesian_positions_angstrom": [[-8.481, -0.007, -18.924], [-1.988, 0.071, -18.65], [-6.31, -4.338, -18.542], [-4.179, 1.745, -18.262], [-6.385, 3.677, -18.016], [-8.6, -2.463, -18.022], [-10.654, -0.665, -17.67], [-4.111, -0.728, -17.368], [-8.488, 2.214, -17.395], [-1.974, 2.309, -17.023], [-4.929, 5.605, -16.558], [-7.548, -0.572, -16.511], [-7.455, -4.076, -16.321], [-5.71, 1.879, -16.216], [-2.121, 3.052, -14.352], [-4.293, -1.566, -14.331], [-8.703, -1.419, -13.996], [-6.55, -2.998, -14.02], [-4.337, 4.549, -13.964], [-6.49, 3.024, -13.925], [-4.289, -0.077, -12.074], [-2.186, 1.572, -12.072], [-8.679, -6.048, -11.894], [-6.499, -4.554, -11.889], [-6.464, 1.458, -11.843], [-8.688, 0.055, -11.828], [-4.304, -1.526, -9.812], [-2.184, 3.052, -9.822], [-4.334, 4.618, -9.766], [-8.688, -1.541, -9.728], [-6.484, 3.059, -9.729], [-6.49, -3.027, -9.733], [-2.17, 1.542, -7.618], [-4.321, -0.014, -7.611], [-4.335, 6.139, -7.587], [-10.838, 1.543, -7.585], [-8.678, 0.005, -7.575], [-6.494, 1.519, -7.575], [-4.336, -1.533, -5.42], [-4.336, 4.599, -5.42], [-8.672, -1.533, -5.42], [-2.168, 3.066, -5.42], [-6.504, -3.066, -5.42], [-6.504, 3.066, -5.42], [-2.168, 1.533, -3.252], [-6.504, -4.599, -3.252], [-6.504, 1.533, -3.252], [-8.672, 0.0, -3.252], [-4.336, 0.0, -3.252], [0.0, 0.0, -3.252], [-8.672, -1.533, -1.084], [-4.336, -1.533, -1.084], [-4.336, 4.599, -1.084], [-6.504, 3.066, -1.084], [-2.168, 3.066, -1.084], [-6.504, -3.066, -1.084], [-6.504, 1.533, 1.084], [-2.168, 1.533, 1.084], [-6.504, -4.599, 1.084], [0.0, 0.0, 1.084], [-8.672, 0.0, 1.084], [-4.336, 0.0, 1.084], [-4.336, 4.599, 3.252], [-8.672, -1.533, 3.252], [-4.336, -1.533, 3.252], [-6.504, -3.066, 3.252], [-6.504, 3.066, 3.252], [-2.168, 3.066, 3.252], [-6.504, -4.599, 5.42], [-6.504, 1.533, 5.42], [-2.168, 1.533, 5.42], [-4.336, 0.0, 5.42], [0.0, 0.0, 5.42], [-8.672, 0.0, 5.42], [-6.504, 3.069, 7.573], [-6.512, -3.054, 7.571], [-4.333, -1.533, 7.585], [-4.336, 4.6, 7.604], [-2.168, 3.058, 7.606], [-8.683, -1.526, 7.61], [-6.512, 1.506, 9.718], [-4.319, 0.017, 9.739], [-6.523, -4.589, 9.733], [-4.344, 6.12, 9.789], [-8.698, 0.0, 9.795], [-2.158, 1.552, 9.813], [-6.506, -2.951, 11.808], [-6.496, 3.061, 11.836], [-4.298, -1.533, 11.891], [-4.341, 4.556, 11.958], [-8.708, -1.497, 12.028], [-2.166, 3.015, 12.058], [-6.656, -4.633, 13.83], [-6.468, 1.514, 13.963], [-4.33, -0.059, 14.067], [-0.119, -0.025, 14.099], [-8.596, -0.062, 14.291], [-2.228, 1.537, 14.3], [-9.948, 0.67, 15.966], [-7.277, -3.288, 16.297], [-5.445, 2.643, 16.416], [-5.226, -0.962, 16.442], [-12.059, -0.863, 16.476], [-2.363, 2.346, 17.251], [-8.788, 2.398, 17.442], [-8.861, -0.852, 17.602], [-2.33, -0.887, 17.68], [-4.4, 0.94, 18.087], [-11.004, 1.023, 18.174], [-8.811, -3.307, 18.381], [-6.666, 2.78, 18.623], [-11.102, -1.536, 18.808], [-4.52, -1.546, 18.947], [-6.653, 0.259, 19.265], [-8.847, -5.789, 19.33], [-4.419, 3.118, 19.653], [-6.62, -2.998, 19.689], [-3.509, 0.259, 20.516], [-10.046, 0.283, 20.509], [-9.938, -3.009, 20.727], [-7.832, 3.075, 20.872], [-12.056, -1.191, 21.229], [-5.616, -1.203, 21.267], [-1.295, 0.66, 21.642], [-7.81, 0.579, 21.609], [-5.736, -3.691, 22.124], [-3.493, 2.428, 21.995], [-7.855, -1.875, 22.559], [-5.63, 4.304, 22.407], [-5.597, 0.971, 22.724], [-7.764, -5.148, 22.805], [-4.726, -1.851, 23.676], [-11.16, -1.888, 23.633], [-2.432, 0.96, 23.962], [-8.945, 0.838, 23.916]]}, "structure_relaxed_in_r2scan": {"lattice_angstrom": [[-4.336, 6.132, 0.0], [-8.672, -6.132, 0.0], [3.853, 2.814, 43.193]], "species": ["Ni", "Ni", "Ni", "Ni", "Ni", "Ni", "Sn", "Sn", "Sn", "Sn", "Sn", "Sn", "Sn", "Sn", "Ga", "Sb", "Sb", "Ga", "Sb", "Ga", "Ga", "Sb", "Ga", "Sb", "Sb", "Ga", "Sb", "Ga", "Sb", "Sb", "Ga", "Ga", "Sb", "Ga", "Ga", "Sb", "Ga", "Sb", "Sb", "Sb", "Sb", "Ga", "Ga", "Ga", "Sb", "Sb", "Sb", "Ga", "Ga", "Ga", "Sb", "Sb", "Sb", "Ga", "Ga", "Ga", "Sb", "Sb", "Sb", "Ga", "Ga", "Ga", "Sb", "Sb", "Sb", "Ga", "Ga", "Ga", "Sb", "Sb", "Sb", "Ga", "Ga", "Ga", "Ga", "Ga", "Sb", "Sb", "Ga", "Sb", "Sb", "Ga", "Sb", "Ga", "Ga", "Sb", "Ga", "Ga", "Sb", "Sb", "Sb", "Ga", "Sb", "Sb", "Ga", "Ga", "Ga", "Sb", "Ni", "Sn", "Sn", "Sn", "Sn", "Sn", "Sn", "Sn", "Sn", "Ni", "Ni", "Ni", "Ni", "Ni", "Ni", "Sn", "Sn", "Sn", "Sn", "Sn", "Sn", "Sn", "Sn", "Ni", "Ni", "Ni", "Ni", "Ni", "Ni", "Sn", "Sn", "Sn", "Sn", "Sn", "Sn", "Sn", "Sn"], "cartesian_positions_angstrom": [[-8.461, -0.012, -18.914], [-1.998, 0.076, -18.655], [-6.284, -4.341, -18.544], [-4.152, 1.745, -18.233], [-6.289, 3.652, -17.999], [-8.508, -2.492, -18.022], [-10.631, -0.659, -17.71], [-4.112, -0.737, -17.372], [-8.433, 2.233, -17.457], [-1.921, 2.308, -17.004], [-4.985, 5.601, -16.533], [-7.544, -0.587, -16.488], [-7.43, -4.137, -16.294], [-5.703, 1.82, -16.176], [-2.135, 3.027, -14.341], [-4.329, -1.555, -14.354], [-8.754, -1.39, -13.992], [-6.602, -2.99, -14.003], [-4.356, 4.536, -13.954], [-6.527, 3.016, -13.933], [-4.305, -0.066, -12.078], [-2.194, 1.567, -12.056], [-8.677, -6.041, -11.9], [-6.515, -4.531, -11.863], [-6.485, 1.466, -11.837], [-8.711, 0.067, -11.81], [-4.317, -1.523, -9.818], [-2.194, 3.052, -9.82], [-4.343, 4.624, -9.772], [-8.705, -1.535, -9.721], [-6.492, 3.062, -9.726], [-6.507, -3.018, -9.717], [-2.176, 1.545, -7.615], [-4.325, -0.013, -7.614], [-4.339, 6.139, -7.589], [-10.844, 1.549, -7.579], [-8.685, 0.007, -7.572], [-6.501, 1.525, -7.574], [-4.336, -1.533, -5.42], [-4.336, 4.599, -5.42], [-8.672, -1.533, -5.42], [-2.168, 3.066, -5.42], [-6.504, -3.066, -5.42], [-6.504, 3.066, -5.42], [-2.168, 1.533, -3.252], [-6.504, -4.599, -3.252], [-6.504, 1.533, -3.252], [-8.672, 0.0, -3.252], [-4.336, 0.0, -3.252], [0.0, 0.0, -3.252], [-8.672, -1.533, -1.084], [-4.336, -1.533, -1.084], [-4.336, 4.599, -1.084], [-6.504, 3.066, -1.084], [-2.168, 3.066, -1.084], [-6.504, -3.066, -1.084], [-6.504, 1.533, 1.084], [-2.168, 1.533, 1.084], [-6.504, -4.599, 1.084], [0.0, 0.0, 1.084], [-8.672, 0.0, 1.084], [-4.336, 0.0, 1.084], [-4.336, 4.599, 3.252], [-8.672, -1.533, 3.252], [-4.336, -1.533, 3.252], [-6.504, -3.066, 3.252], [-6.504, 3.066, 3.252], [-2.168, 3.066, 3.252], [-6.504, -4.599, 5.42], [-6.504, 1.533, 5.42], [-2.168, 1.533, 5.42], [-4.336, 0.0, 5.42], [0.0, 0.0, 5.42], [-8.672, 0.0, 5.42], [-6.503, 3.068, 7.573], [-6.513, -3.05, 7.566], [-4.332, -1.528, 7.58], [-4.335, 4.605, 7.605], [-2.165, 3.059, 7.605], [-8.686, -1.519, 7.606], [-6.516, 1.504, 9.709], [-4.317, 0.022, 9.731], [-6.528, -4.571, 9.728], [-4.341, 6.128, 9.791], [-8.71, 0.009, 9.793], [-2.159, 1.556, 9.808], [-6.502, -2.92, 11.796], [-6.492, 3.06, 11.818], [-4.284, -1.524, 11.868], [-4.341, 4.561, 11.952], [-8.714, -1.483, 12.014], [-2.162, 3.026, 12.044], [-6.669, -4.607, 13.801], [-6.468, 1.503, 13.932], [-4.333, -0.065, 14.055], [-0.111, -0.03, 14.109], [-8.615, -0.045, 14.28], [-2.234, 1.549, 14.297], [-9.95, 0.678, 15.97], [-7.274, -3.276, 16.272], [-5.455, 2.641, 16.393], [-5.204, -0.979, 16.44], [-12.008, -0.861, 16.473], [-2.391, 2.302, 17.231], [-8.787, 2.374, 17.463], [-8.839, -0.876, 17.548], [-2.348, -0.923, 17.721], [-4.468, 0.934, 18.113], [-11.043, 1.044, 18.165], [-8.83, -3.322, 18.372], [-6.655, 2.745, 18.646], [-11.038, -1.577, 18.796], [-4.506, -1.572, 18.991], [-6.702, 0.211, 19.247], [-8.886, -5.792, 19.298], [-4.397, 3.11, 19.655], [-6.63, -3.025, 19.71], [-3.522, 0.267, 20.518], [-10.032, 0.281, 20.47], [-9.915, -3.004, 20.728], [-7.821, 3.062, 20.881], [-12.091, -1.164, 21.183], [-5.681, -1.202, 21.28], [-1.292, 0.668, 21.647], [-7.8, 0.581, 21.6], [-5.688, -3.724, 22.156], [-3.446, 2.418, 22.008], [-7.906, -1.873, 22.568], [-5.628, 4.315, 22.399], [-5.57, 0.962, 22.733], [-7.746, -5.167, 22.815], [-4.738, -1.845, 23.676], [-11.146, -1.873, 23.597], [-2.382, 0.98, 23.988], [-8.89, 0.846, 23.942]]}}, {"contact_face": "(001)", "contact_strains_percent": [6.9, 0.7], "area_angstrom2": 106.4, "formula": "Ga56Ni36Sb56Sn48", "electron_barrier_eV": 0.39, "hole_barrier_eV": 0.15, "interface_energy_J_per_m2": 0.66, "k_mesh": [4, 2, 1], "largest_force_eV_per_angstrom": 0.041, "relaxation_settled": true, "thickest_mixed_layer_angstrom": 0.0, "contact_atoms": 84, "contact_atoms_over_3.6_angstrom_from_the_semiconductors": 64, "structure_from_the_learned_potential": {"lattice_angstrom": [[8.672, 0.0, 0.0], [0.0, 12.264, 0.0], [-1.279, 4.421, 45.488]], "species": ["Ni", "Ni", "Ni", "Ni", "Sn", "Sn", "Sn", "Sn", "Sn", "Sn", "Sn", "Sn", "Ni", "Ni", "Ni", "Ni", "Sn", "Sn", "Sn", "Sn", "Sb", "Sb", "Ga", "Ga", "Sb", "Sb", "Ga", "Ga", "Sb", "Sb", "Ga", "Ga", "Ga", "Ga", "Sb", "Sb", "Sb", "Sb", "Sb", "Sb", "Ga", "Ga", "Ga", "Ga", "Ga", "Ga", "Sb", "Sb", "Ga", "Ga", "Sb", "Sb", "Sb", "Sb", "Sb", "Sb", "Ga", "Ga", "Ga", "Ga", "Sb", "Sb", "Sb", "Sb", "Ga", "Ga", "Ga", "Ga", "Sb", "Sb", "Sb", "Sb", "Ga", "Ga", "Ga", "Ga", "Sb", "Sb", "Sb", "Sb", "Ga", "Ga", "Ga", "Ga", "Sb", "Sb", "Sb", "Sb", "Ga", "Ga", "Ga", "Ga", "Sb", "Sb", "Sb", "Sb", "Ga", "Ga", "Ga", "Ga", "Sb", "Sb", "Sb", "Sb", "Ga", "Ga", "Ga", "Ga", "Ga", "Ga", "Ga", "Ga", "Sb", "Sb", "Sb", "Sb", "Sb", "Sb", "Sb", "Sb", "Ga", "Ga", "Ga", "Ga", "Ga", "Ga", "Ga", "Ga", "Sb", "Sb", "Sb", "Sb", "Sn", "Sn", "Sn", "Sn", "Ni", "Ni", "Ni", "Ni", "Sn", "Sn", "Sn", "Sn", "Ni", "Ni", "Ni", "Ni", "Sn", "Sn", "Sn", "Sn", "Ni", "Ni", "Ni", "Ni", "Sn", "Sn", "Sn", "Sn", "Sn", "Sn", "Sn", "Sn", "Ni", "Ni", "Ni", "Ni", "Ni", "Ni", "Ni", "Ni", "Sn", "Sn", "Sn", "Sn", "Sn", "Sn", "Sn", "Sn", "Ni", "Ni", "Ni", "Ni", "Sn", "Sn", "Sn", "Sn", "Sn", "Sn", "Sn", "Sn", "Ni", "Ni", "Ni", "Ni"], "cartesian_positions_angstrom": [[4.489, 7.216, -18.117], [6.721, 0.967, -18.11], [2.387, 0.968, -18.11], [0.154, 7.216, -18.116], [0.207, 11.586, -17.902], [4.538, 11.582, -17.894], [2.339, 5.501, -17.855], [6.675, 5.502, -17.855], [6.647, 8.768, -17.442], [2.311, 8.767, -17.442], [4.536, 2.607, -17.351], [0.199, 2.608, -17.351], [4.509, 5.05, -16.573], [0.172, 5.052, -16.573], [2.036, 10.936, -16.029], [6.366, 10.929, -16.016], [6.764, 1.129, -15.62], [2.425, 1.133, -15.619], [4.501, 7.351, -15.564], [0.163, 7.352, -15.563], [8.606, 11.144, -14.535], [4.266, 11.144, -14.531], [2.383, 8.928, -14.508], [6.716, 8.927, -14.507], [4.375, 4.51, -14.138], [0.038, 4.51, -14.138], [6.536, 3.015, -13.798], [2.199, 3.018, -13.795], [2.197, 7.745, -12.034], [6.533, 7.745, -12.034], [4.362, 6.176, -12.011], [0.026, 6.176, -12.011], [8.65, 12.213, -11.998], [4.312, 12.215, -11.996], [6.488, 1.46, -11.724], [2.151, 1.461, -11.722], [0.013, 10.696, -9.809], [4.349, 10.696, -9.809], [4.339, 4.644, -9.792], [8.675, 4.645, -9.792], [6.52, 9.174, -9.79], [2.184, 9.173, -9.79], [6.504, 3.11, -9.663], [2.168, 3.111, -9.662], [0.008, 12.243, -7.619], [4.344, 12.243, -7.618], [2.169, 7.666, -7.599], [6.505, 7.666, -7.599], [4.337, 6.135, -7.595], [8.673, 6.135, -7.595], [6.512, 1.521, -7.558], [2.175, 1.521, -7.558], [0.0, 10.731, -5.42], [0.0, 4.599, -5.42], [4.336, 10.731, -5.42], [4.336, 4.599, -5.42], [2.168, 3.066, -5.42], [2.168, 9.198, -5.42], [6.504, 3.066, -5.42], [6.504, 9.198, -5.42], [2.168, 1.533, -3.252], [2.168, 7.665, -3.252], [6.504, 1.533, -3.252], [6.504, 7.665, -3.252], [4.336, 6.132, -3.252], [4.336, 0.0, -3.252], [0.0, 6.132, -3.252], [0.0, 0.0, -3.252], [4.336, 4.599, -1.084], [4.336, 10.731, -1.084], [0.0, 4.599, -1.084], [0.0, 10.731, -1.084], [6.504, 9.198, -1.084], [6.504, 3.066, -1.084], [2.168, 9.198, -1.084], [2.168, 3.066, -1.084], [6.504, 7.665, 1.084], [6.504, 1.533, 1.084], [2.168, 7.665, 1.084], [2.168, 1.533, 1.084], [0.0, 0.0, 1.084], [0.0, 6.132, 1.084], [4.336, 0.0, 1.084], [4.336, 6.132, 1.084], [0.0, 10.731, 3.252], [0.0, 4.599, 3.252], [4.336, 10.731, 3.252], [4.336, 4.599, 3.252], [2.168, 3.066, 3.252], [2.168, 9.198, 3.252], [6.504, 3.066, 3.252], [6.504, 9.198, 3.252], [2.168, 1.533, 5.42], [2.168, 7.665, 5.42], [6.504, 1.533, 5.42], [6.504, 7.665, 5.42], [4.336, 6.132, 5.42], [4.336, 0.0, 5.42], [0.0, 6.132, 5.42], [0.0, 0.0, 5.42], [8.663, 10.729, 7.585], [8.669, 4.596, 7.585], [4.327, 10.729, 7.585], [4.333, 4.596, 7.585], [6.495, 9.193, 7.601], [2.164, 3.06, 7.601], [6.5, 3.061, 7.6], [2.16, 9.193, 7.6], [8.658, 6.131, 9.751], [4.327, 12.264, 9.752], [8.663, 12.264, 9.751], [4.322, 6.132, 9.751], [6.495, 7.667, 9.778], [2.154, 1.534, 9.778], [6.49, 1.534, 9.778], [2.159, 7.666, 9.778], [4.369, 10.731, 11.919], [0.033, 10.731, 11.919], [8.606, 4.598, 11.918], [4.27, 4.598, 11.918], [2.108, 3.052, 11.968], [6.532, 9.184, 11.968], [2.196, 9.184, 11.968], [6.444, 3.052, 11.968], [0.014, 0.021, 14.076], [4.35, 0.021, 14.076], [4.284, 6.151, 14.075], [8.62, 6.151, 14.075], [2.217, 1.617, 14.243], [6.553, 1.617, 14.243], [2.083, 7.748, 14.242], [6.42, 7.748, 14.242], [3.647, 10.341, 15.88], [0.649, 4.214, 15.883], [7.983, 10.342, 15.881], [4.985, 4.215, 15.884], [2.799, 2.9, 16.295], [7.135, 2.9, 16.295], [1.494, 9.027, 16.295], [5.83, 9.028, 16.295], [1.151, 6.907, 17.692], [5.487, 6.907, 17.692], [7.476, 0.777, 17.688], [3.14, 0.777, 17.688], [5.087, 2.512, 17.785], [0.752, 2.513, 17.786], [7.876, 8.646, 17.789], [3.54, 8.646, 17.789], [7.388, 4.177, 18.408], [3.051, 4.177, 18.408], [1.246, 10.305, 18.406], [5.582, 10.305, 18.406], [1.058, 0.403, 19.277], [3.235, 6.537, 19.28], [5.394, 0.403, 19.277], [7.571, 6.537, 19.28], [0.991, 2.765, 20.278], [3.302, 8.893, 20.285], [5.328, 2.766, 20.277], [7.638, 8.893, 20.284], [1.049, 6.076, 20.79], [3.244, 12.2, 20.785], [5.386, 6.076, 20.79], [7.58, 12.2, 20.785], [1.093, 10.514, 20.956], [3.2, 4.393, 20.961], [5.429, 10.514, 20.956], [7.536, 4.393, 20.961], [1.037, 4.006, 22.524], [3.256, 10.135, 22.53], [5.374, 4.006, 22.524], [7.592, 10.135, 22.531], [1.092, 8.442, 22.679], [3.204, 2.31, 22.659], [5.429, 8.442, 22.678], [7.54, 2.31, 22.659], [1.069, 11.719, 23.235], [3.225, 5.592, 23.254], [5.405, 11.719, 23.235], [7.56, 5.591, 23.254], [1.046, 1.838, 24.172], [3.25, 7.972, 24.189], [5.382, 1.838, 24.172], [7.586, 7.972, 24.189], [1.062, 4.218, 25.096], [3.229, 10.342, 25.128], [5.395, 4.217, 25.097], [7.565, 10.342, 25.129], [1.086, 7.486, 25.698], [3.207, 1.374, 25.655], [5.422, 7.486, 25.698], [7.542, 1.374, 25.654], [1.045, 11.917, 25.787], [3.259, 5.795, 25.828], [5.382, 11.917, 25.787], [7.595, 5.798, 25.828]]}, "structure_relaxed_in_r2scan": {"lattice_angstrom": [[8.672, 0.0, 0.0], [0.0, 12.264, 0.0], [-1.294, 4.413, 45.498]], "species": ["Ni", "Ni", "Ni", "Ni", "Sn", "Sn", "Sn", "Sn", "Sn", "Sn", "Sn", "Sn", "Ni", "Ni", "Ni", "Ni", "Sn", "Sn", "Sn", "Sn", "Sb", "Sb", "Ga", "Ga", "Sb", "Sb", "Ga", "Ga", "Sb", "Sb", "Ga", "Ga", "Ga", "Ga", "Sb", "Sb", "Sb", "Sb", "Sb", "Sb", "Ga", "Ga", "Ga", "Ga", "Ga", "Ga", "Sb", "Sb", "Ga", "Ga", "Sb", "Sb", "Sb", "Sb", "Sb", "Sb", "Ga", "Ga", "Ga", "Ga", "Sb", "Sb", "Sb", "Sb", "Ga", "Ga", "Ga", "Ga", "Sb", "Sb", "Sb", "Sb", "Ga", "Ga", "Ga", "Ga", "Sb", "Sb", "Sb", "Sb", "Ga", "Ga", "Ga", "Ga", "Sb", "Sb", "Sb", "Sb", "Ga", "Ga", "Ga", "Ga", "Sb", "Sb", "Sb", "Sb", "Ga", "Ga", "Ga", "Ga", "Sb", "Sb", "Sb", "Sb", "Ga", "Ga", "Ga", "Ga", "Ga", "Ga", "Ga", "Ga", "Sb", "Sb", "Sb", "Sb", "Sb", "Sb", "Sb", "Sb", "Ga", "Ga", "Ga", "Ga", "Ga", "Ga", "Ga", "Ga", "Sb", "Sb", "Sb", "Sb", "Sn", "Sn", "Sn", "Sn", "Ni", "Ni", "Ni", "Ni", "Sn", "Sn", "Sn", "Sn", "Ni", "Ni", "Ni", "Ni", "Sn", "Sn", "Sn", "Sn", "Ni", "Ni", "Ni", "Ni", "Sn", "Sn", "Sn", "Sn", "Sn", "Sn", "Sn", "Sn", "Ni", "Ni", "Ni", "Ni", "Ni", "Ni", "Ni", "Ni", "Sn", "Sn", "Sn", "Sn", "Sn", "Sn", "Sn", "Sn", "Ni", "Ni", "Ni", "Ni", "Sn", "Sn", "Sn", "Sn", "Sn", "Sn", "Sn", "Sn", "Ni", "Ni", "Ni", "Ni"], "cartesian_positions_angstrom": [[4.481, 7.241, -18.11], [6.756, 1.033, -18.12], [2.42, 1.033, -18.119], [0.145, 7.241, -18.11], [0.243, 11.632, -17.899], [4.577, 11.63, -17.896], [2.342, 5.516, -17.852], [6.678, 5.516, -17.852], [6.642, 8.778, -17.428], [2.307, 8.778, -17.428], [4.548, 2.637, -17.396], [0.211, 2.638, -17.396], [4.508, 5.074, -16.588], [0.172, 5.075, -16.588], [1.994, 10.884, -15.949], [6.327, 10.882, -15.945], [6.75, 1.097, -15.614], [2.411, 1.098, -15.613], [4.501, 7.338, -15.538], [0.164, 7.339, -15.538], [8.572, 11.15, -14.53], [4.235, 11.149, -14.528], [2.38, 8.883, -14.511], [6.714, 8.881, -14.51], [4.37, 4.489, -14.146], [0.033, 4.49, -14.146], [6.529, 3.018, -13.799], [2.193, 3.019, -13.798], [2.192, 7.73, -12.038], [6.528, 7.73, -12.037], [4.358, 6.153, -12.023], [0.022, 6.153, -12.023], [8.637, 12.22, -11.991], [4.3, 12.22, -11.989], [6.477, 1.463, -11.718], [2.14, 1.463, -11.718], [0.01, 10.691, -9.804], [4.346, 10.691, -9.804], [4.336, 4.642, -9.793], [8.672, 4.642, -9.793], [6.516, 9.171, -9.789], [2.18, 9.17, -9.789], [6.501, 3.109, -9.656], [2.164, 3.11, -9.656], [0.006, 12.244, -7.622], [4.342, 12.244, -7.621], [2.167, 7.662, -7.598], [6.503, 7.663, -7.598], [4.334, 6.134, -7.594], [8.67, 6.134, -7.594], [6.51, 1.519, -7.554], [2.174, 1.519, -7.554], [0.0, 10.731, -5.42], [0.0, 4.599, -5.42], [4.336, 10.731, -5.42], [4.336, 4.599, -5.42], [2.168, 3.066, -5.42], [2.168, 9.198, -5.42], [6.504, 3.066, -5.42], [6.504, 9.198, -5.42], [2.168, 1.533, -3.252], [2.168, 7.665, -3.252], [6.504, 1.533, -3.252], [6.504, 7.665, -3.252], [4.336, 6.132, -3.252], [4.336, 0.0, -3.252], [0.0, 6.132, -3.252], [0.0, 0.0, -3.252], [4.336, 4.599, -1.084], [4.336, 10.731, -1.084], [0.0, 4.599, -1.084], [0.0, 10.731, -1.084], [6.504, 9.198, -1.084], [6.504, 3.066, -1.084], [2.168, 9.198, -1.084], [2.168, 3.066, -1.084], [6.504, 7.665, 1.084], [6.504, 1.533, 1.084], [2.168, 7.665, 1.084], [2.168, 1.533, 1.084], [0.0, 0.0, 1.084], [0.0, 6.132, 1.084], [4.336, 0.0, 1.084], [4.336, 6.132, 1.084], [0.0, 10.731, 3.252], [0.0, 4.599, 3.252], [4.336, 10.731, 3.252], [4.336, 4.599, 3.252], [2.168, 3.066, 3.252], [2.168, 9.198, 3.252], [6.504, 3.066, 3.252], [6.504, 9.198, 3.252], [2.168, 1.533, 5.42], [2.168, 7.665, 5.42], [6.504, 1.533, 5.42], [6.504, 7.665, 5.42], [4.336, 6.132, 5.42], [4.336, 0.0, 5.42], [0.0, 6.132, 5.42], [0.0, 0.0, 5.42], [8.662, 10.722, 7.582], [8.673, 4.59, 7.581], [4.326, 10.722, 7.582], [4.337, 4.59, 7.581], [6.495, 9.189, 7.6], [2.168, 3.057, 7.599], [6.504, 3.057, 7.599], [2.158, 9.189, 7.6], [8.664, 6.122, 9.743], [4.328, 12.255, 9.744], [8.664, 12.255, 9.744], [4.328, 6.122, 9.743], [6.502, 7.655, 9.776], [2.154, 1.524, 9.776], [6.49, 1.524, 9.776], [2.166, 7.655, 9.776], [4.383, 10.716, 11.909], [0.047, 10.716, 11.91], [8.6, 4.586, 11.91], [4.264, 4.586, 11.91], [2.102, 3.038, 11.967], [6.544, 9.168, 11.968], [2.208, 9.168, 11.968], [6.438, 3.038, 11.967], [0.053, 0.008, 14.065], [4.389, 0.008, 14.065], [4.259, 6.146, 14.067], [8.595, 6.146, 14.067], [2.25, 1.594, 14.23], [6.586, 1.593, 14.23], [2.061, 7.73, 14.233], [6.397, 7.73, 14.233], [3.65, 10.38, 15.92], [0.648, 4.235, 15.903], [7.986, 10.381, 15.92], [4.984, 4.236, 15.904], [2.799, 2.91, 16.268], [7.135, 2.91, 16.268], [1.5, 9.044, 16.268], [5.837, 9.044, 16.269], [1.182, 6.925, 17.691], [5.517, 6.925, 17.691], [7.451, 0.785, 17.689], [3.115, 0.785, 17.689], [5.108, 2.496, 17.793], [0.772, 2.496, 17.794], [7.861, 8.626, 17.802], [3.525, 8.626, 17.803], [7.382, 4.174, 18.405], [3.045, 4.174, 18.405], [1.253, 10.301, 18.408], [5.588, 10.301, 18.408], [1.035, 0.413, 19.278], [3.258, 6.547, 19.281], [5.371, 0.413, 19.278], [7.594, 6.547, 19.28], [0.991, 2.772, 20.276], [3.296, 8.902, 20.294], [5.327, 2.772, 20.276], [7.632, 8.902, 20.294], [1.065, 6.078, 20.798], [3.229, 12.207, 20.796], [5.401, 6.078, 20.797], [7.565, 12.207, 20.796], [1.072, 10.554, 20.965], [3.219, 4.426, 20.962], [5.409, 10.554, 20.965], [7.555, 4.426, 20.962], [1.052, 3.965, 22.526], [3.245, 10.108, 22.551], [5.388, 3.965, 22.526], [7.581, 10.108, 22.551], [1.09, 8.432, 22.661], [3.208, 2.308, 22.635], [5.426, 8.432, 22.661], [7.544, 2.308, 22.635], [1.07, 11.728, 23.244], [3.23, 5.596, 23.255], [5.406, 11.728, 23.244], [7.566, 5.596, 23.255], [1.045, 1.851, 24.193], [3.25, 7.986, 24.186], [5.381, 1.851, 24.192], [7.586, 7.986, 24.186], [1.071, 4.237, 25.103], [3.228, 10.354, 25.148], [5.407, 4.236, 25.103], [7.564, 10.354, 25.148], [1.085, 7.523, 25.715], [3.198, 1.392, 25.693], [5.42, 7.523, 25.715], [7.534, 1.392, 25.693], [1.032, 11.952, 25.79], [3.271, 5.82, 25.802], [5.368, 11.953, 25.79], [7.607, 5.82, 25.802]]}}], "notes_on_the_results": {"notes": ["the search could add or remove atoms at the chemical potentials given, as if from a reservoir, and the interface energy includes what that gained; had the two crystals been their only source, with pure elements left over, the same cells would give 0.81 J/m², or less if those elements reacted in turn", "the calculated gap is 0.2 to 0.4 eV narrower than the measured one"]}, "run_times": ["structure search with the learned potential PET-MAD, 5 runs (131 to 196 atoms): 722 to 1,232 s each on 16 vCPUs (AMD EPYC).", "r²SCAN relaxation in our DFT code, 2 runs (135 to 137 atoms): 212 to 298 s each on 16 vCPUs (AMD EPYC).", "r²SCAN single point in our DFT code (137 atoms): 1,466 s on 60 vCPUs (Intel Xeon).", "r²SCAN relaxation in our DFT code, 2 runs (185 to 196 atoms): 174 to 425 s each on 60 vCPUs (AMD EPYC).", "r²SCAN single point in our DFT code, 3 runs (135 to 196 atoms): 302 to 382 s each on 60 vCPUs (AMD EPYC, Intel Xeon)."]}